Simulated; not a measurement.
{"formula": "Ba4AuSe3", "space_group": "Pm-3m", "property": "plasma frequency and Fermi velocity", "method": {"name": "r²SCAN+rVV10", "program": "The DFT code and BoltzTraP2 26.3.1", "known_error": "In our tests on 28 metals, its plasma frequencies missed the measured ones by 13% in the median and were mostly too high, most of all in the magnets Fe and FeSn, at 1.7 and 2.6 times the measured."}, "notes": ["BoltzTraP2 interpolated the bands from 85 irreducible k-points. The sums over the Fermi surface are at 300 K, without spin–orbit coupling. The plasma frequency is Drude's, unscreened. All electrons are taken to have one mean free path λ, which isn't calculated. Correlations that make electrons heavier are left out.", "These are the figures of the magnetic order that is given, and can change much with that order.", "The remaining notes are on the crystal's structure and ground state.", "r²SCAN+rVV10 can give a metal moments that are too large, or that the real one lacks, and can choose the wrong order."], "structure": {"cell": {"a": 6.616}, "sites": [["Ba", "1a", 0, 0, 0], ["Ba", "3c", 0, 0.5, 0.5], ["Au", "1b", 0.5, 0.5, 0.5], ["Se", "3d", 0.5, 0, 0]], "relaxed_in": "r²SCAN+rVV10", "starting_structure": "a calculated one from the Alexandria database"}, "values": {"plasma_frequency_eV": 1.86, "rms_fermi_velocity_1e5_m_per_s": 3.95, "resistivity_times_mean_free_path_1e-16_ohm_m2": 57.4, "spin_polarisation_of_current_percent": 100}, "ground_state": {"method": "r²SCAN+rVV10", "program": "dft", "energy_above_hull_meV_per_atom": 90, "magnetic_order": "ferromagnetic", "kind_of_order_is_decided_in_this_method": false}, "notes_on_the_results": {"notes": ["The mean plasma frequency is 1.86 eV for the majority spin and 0.04 eV for the minority spin, which add in squares. In these sums the two spins have 0.31 and 0.00 states per eV and atom. With one relaxation time, the current's spin polarisation is 100%, in favour of the majority spin."]}, "run_times": {"this_property": ["r²SCAN+rVV10 single point with band energies, 5 runs (8 atoms, 500 k-points, spin-polarised): from 9 s (bands at 19 k-points) to 51 s (bands at 320 k-points) on 16 vCPUs (Intel Xeon), summing to 2.5 min.", "BoltzTraP2, band interpolation and Boltzmann transport, 3 runs (8 atoms, 6 bands): from 3 s (19 irreducible k-points) to 4 s (85 irreducible k-points) on 4 vCPUs (AMD EPYC), summing to 11 s.", "Together these used 42 vCPU-minutes."]}}